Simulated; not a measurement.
{"formula": "InAl7N8", "space_group": "Cm", "property": "a dopant's or impurity's charge states, levels and formation energy", "of": {"defect": "Pt on In's site"}, "series": ["Guests on In's site in InAl7N8 (Cm)", "Pt on In's site in different crystals"], "results": {"r²SCAN": {"method": {"name": "r²SCAN supercell at one k-point, searched from several starting structures in PBEsol, corrected for its size, and set against HSE06's band edges, with the energies of the states that are stable or nearly so from a larger supercell of 128 atoms", "program": "VASP 6.6.1 for the supercells and the alignment of the band edges, and our DFT code for the host's permittivities, gap in HSE06 and competing phases, with our own scripts for the search, the relaxations and the size correction", "known_error": "As it's run here, against 33 measured levels of 4d and 5d metals on a site (21 in Si or Ge), this method was 0.18 eV off on average, or 14% of the gap (35% at worst), and mostly too high, where guessing mid-gap is 26% off. Any that it didn't find in the gap (5) count as at its edge. That passed our mark. The tests of the method as it's run here weren't blind: the calculation, and our rules for which values count, were refined after results on those cases had been seen, though nothing was fitted to them. Formation energies were checked only for 8 interstitial 3d metals in Si, and were 0.43 eV (16%) from measured ones on average, and mostly too low.", "formation_energies": "They are VASP's, all raised by 0.03 eV, which is our DFT code's difference from it on single points at a charge of 0, each with its own elements. That is because VASP's PAW files here are lighter."}, "values": {"host_band_gap_in_HSE06_eV": 4.53, "stable_charges": [3, 2, 1, 0, -1, -2, -3], "transition_levels": [{"charges": "+3/+2", "above_valence_band_eV": 0.23, "below_conduction_band_eV": 4.3}, {"charges": "+2/+1", "above_valence_band_eV": 0.89, "below_conduction_band_eV": 3.64}, {"charges": "+1/0", "above_valence_band_eV": 1.66, "below_conduction_band_eV": 2.87}, {"charges": "0/-1", "above_valence_band_eV": 2.87, "below_conduction_band_eV": 1.66}, {"charges": "-1/-2", "above_valence_band_eV": 3.66, "below_conduction_band_eV": 0.87}, {"charges": "-2/-3", "above_valence_band_eV": 4.2, "below_conduction_band_eV": 0.33}], "formation_energy_with_fermi_level_at_valence_band_top_eV": {"+3": 3.13, "+2": 3.37, "+1": 4.26, "0": 5.92, "-1": 8.79, "-2": 12.45, "-3": 16.65}, "formation_energy_with_fermi_level_in_mid_gap_eV": 5.92, "growth_for_these_energies": {"chemical_potentials_from_elements_at_0_K_eV": {"Pt": -1.88, "In": 0.0}, "in_equilibrium_with": ["the phases into which the crystal would decompose, in its place", "elemental In", "solid InN from the Materials Project", "solid PtIn₄ from our own calculations"]}, "unpaired_electrons": {"+3": 0, "+2": 1, "+1": null, "0": 3, "-1": 2, "-2": 1, "-3": 0}, "capture_of_a_carrier": {"charge_before": 1, "captures": "electron", "zero_phonon_line_eV": 2.87, "relaxation_energy_eV": 0.58, "mean_phonon_energy_meV": 77, "huang_rhys_factor": 7.5, "classical_barrier_to_nonradiative_capture_eV": 2.28, "emission_peak_if_radiative_eV": 2.29, "emission_width_at_300_K_eV": 0.52}}, "bader_charges": {"method": "Bader's partition of r²SCAN's density in our DFT code, on VASP's structures and spins, in units of e. They are usually much smaller than formal charges.", "by_the_cell's_charge": {"+3": {"guest": 1.16, "atom_that_it_replaces": 1.54, "nearest_neighbours": [{"element": "N", "count": 4, "mean_charge": -1.67, "in_the_perfect_crystal": -2.27}]}, "+2": {"guest": 1.0, "atom_that_it_replaces": 1.54, "nearest_neighbours": [{"element": "N", "count": 4, "mean_charge": -1.8, "in_the_perfect_crystal": -2.27}]}, "+1": {"guest": 0.81, "atom_that_it_replaces": 1.54, "nearest_neighbours": [{"element": "N", "count": 4, "mean_charge": -1.93, "in_the_perfect_crystal": -2.27}]}, "0": {"guest": 0.6, "atom_that_it_replaces": 1.54, "nearest_neighbours": [{"element": "N", "count": 4, "mean_charge": -2.05, "in_the_perfect_crystal": -2.27}]}, "−1": {"guest": 0.25, "atom_that_it_replaces": 1.54, "nearest_neighbours": [{"element": "N", "count": 4, "mean_charge": -2.15, "in_the_perfect_crystal": -2.27}]}, "−2": {"guest": -0.17, "atom_that_it_replaces": 1.54, "nearest_neighbours": [{"element": "N", "count": 3, "mean_charge": -2.18, "in_the_perfect_crystal": -2.27}]}, "−3": {"guest": -0.69, "atom_that_it_replaces": 1.54, "nearest_neighbours": [{"element": "Al", "count": 1, "mean_charge": 2.48, "in_the_perfect_crystal": 2.49}, {"element": "N", "count": 4, "mean_charge": -2.28, "in_the_perfect_crystal": -2.27}]}}}, "second_code": {"method": "Our DFT code repeated the stable states in r²SCAN as single points on VASP's structures and spins, with its own PAW files and its own energies of the elements. It then searched each for a lower electronic state, with the spin free and the atoms held. The structures, the band edges, any change in a larger supercell and any hydrogen-like estimate are taken from the first calculation, so those aren't checked.", "levels_above_valence_band": {"(+3/+2)": {"VASP_eV": 0.23, "dft_eV": 0.28, "difference_as_percent_of_the_gap": 1.1}, "(+2/+1)": {"VASP_eV": 0.89, "dft_eV": 0.92, "difference_as_percent_of_the_gap": 0.6}, "(+1/0)": {"VASP_eV": 1.66, "dft_eV": 1.69, "difference_as_percent_of_the_gap": 0.5}, "(0/−1)": {"VASP_eV": 2.87, "dft_eV": 2.88, "difference_as_percent_of_the_gap": 0.3}, "(−1/−2)": {"VASP_eV": 3.66, "dft_eV": 3.66, "difference_as_percent_of_the_gap": 0.0}, "(−2/−3)": {"VASP_eV": 4.2, "dft_eV": 4.2, "difference_as_percent_of_the_gap": 0.0}}, "formation_energy_from_the_elements_in_mid_gap": {"VASP_eV": 4.02, "dft_eV": 4.05, "difference_as_percent": 0.6}, "search_by_charge": {"+3": "It found no state more than 0.05 eV lower.", "+2": "It found no state more than 0.05 eV lower.", "+1": "It found no state more than 0.05 eV lower.", "0": "It found no state more than 0.05 eV lower.", "−1": "It found no state more than 0.05 eV lower.", "−2": "It found no state more than 0.05 eV lower.", "−3": "It found no state more than 0.05 eV lower."}}, "g0w0": {"method": "Our DFT code ran G₀W₀ from r²SCAN, without spin–orbit coupling, on the host's own cell, with a k-mesh of 3×3×3, and on the defect's closed shells, with the supercell's 64 sites and one k-point. A closed shell's quasiparticle gives the level with the atoms held, and our own code corrects that for the cell's size, taking its charge as a point. VASP's energy of the relaxation that follows is added where an electron leaves, and subtracted where one arrives. A level that takes several electrons at once is the mean of its steps. These levels weren't converged in the cell's size or checked against measurements, and a d or f level can depend strongly on the functional from which G₀W₀ starts.", "host's_gap_eV": 5.17, "levels": {"(+3/+2)": {"r²SCAN's_level_as_percent_of_HSE06's_gap": 5, "G₀W₀'s_level_above_its_valence_band_eV": 0.15, "as_percent_of_its_gap": 3, "steps": [{"from_charge": 3, "to_charge": 2, "G₀W₀'s_level_with_the_atoms_held_eV": 0.61, "r²SCAN's_relaxation_energy_eV": 0.56, "change_in_a_larger_supercell_eV": 0.09}]}, "(−2/−3)": {"r²SCAN's_level_as_percent_of_HSE06's_gap": 93, "G₀W₀'s_level_above_its_valence_band_eV": 4.38, "as_percent_of_its_gap": 85, "steps": [{"from_charge": -3, "to_charge": -2, "G₀W₀'s_level_with_the_atoms_held_eV": 3.51, "r²SCAN's_relaxation_energy_eV": 0.82, "change_in_a_larger_supercell_eV": 0.05}]}}}}, "HSE06": {"method": {"name": "HSE06 supercell at one k-point, with the atoms relaxed from where r²SCAN left them after a search in PBEsol, and corrected for its size, with r²SCAN's changes of energy in a larger supercell of 128 atoms", "program": "Our DFT code, after the semilocal runs in VASP 6.6.1, with our own scripts for the search, the relaxations and the size correction", "known_error": "As it's run here, against 33 measured levels of 4d and 5d metals on a site (21 in Si or Ge), this method was 0.12 eV off on average, or 10% of the gap (32% at worst), and mostly too high, where guessing mid-gap is 26% off. Any that it didn't find in the gap (6) count as at its edge. That passed our mark. The tests of the method as it's run here weren't blind: the calculation, and our rules for which values count, were refined after results on those cases had been seen, though nothing was fitted to them."}, "values": {"host_band_gap_eV": 4.54, "stable_charges": [2, 1, 0, -1, -2, -3], "transition_levels": [{"charges": "+2/+1", "above_valence_band_eV": 0.66, "below_conduction_band_eV": 3.88}, {"charges": "+1/0", "above_valence_band_eV": 1.49, "below_conduction_band_eV": 3.05}, {"charges": "0/-1", "above_valence_band_eV": 2.74, "below_conduction_band_eV": 1.8}, {"charges": "-1/-2", "above_valence_band_eV": 3.53, "below_conduction_band_eV": 1.01}, {"charges": "-2/-3", "above_valence_band_eV": 4.14, "below_conduction_band_eV": 0.4}]}}, "DD-RSH-CAM": {"method": {"name": "DD-RSH-CAM supercell at one k-point, with the atoms relaxed from where r²SCAN left them after a search in PBEsol, and corrected for its size, with r²SCAN's changes of energy in a larger supercell of 128 atoms", "program": "Our DFT code, after the semilocal runs in VASP 6.6.1, with our own scripts for the search, the relaxations and the size correction", "known_error": "As it's run here, against 31 measured levels of 4d and 5d metals on a site (21 in Si or Ge), this method was 0.17 eV off on average, or 13% of the gap (32% at worst), and mostly too high, where guessing mid-gap is 25% off. Any that it didn't find in the gap (6) count as at its edge. That passed our mark. It gave no value for 2 more. The tests of the method as it's run here weren't blind: the calculation, and our rules for which values count, were refined after results on those cases had been seen, though nothing was fitted to them."}, "values": {"host_band_gap_eV": 5.22, "stable_charges": [3, 2, 1, 0, -1, -2, -3], "transition_levels": [{"charges": "+3/+2", "above_valence_band_eV": 0.37, "below_conduction_band_eV": 4.84}, {"charges": "+2/+1", "above_valence_band_eV": 1.05, "below_conduction_band_eV": 4.17}, {"charges": "+1/0", "above_valence_band_eV": 1.83, "below_conduction_band_eV": 3.39}, {"charges": "0/-1", "above_valence_band_eV": 3.29, "below_conduction_band_eV": 1.93}, {"charges": "-1/-2", "above_valence_band_eV": 4.11, "below_conduction_band_eV": 1.11}, {"charges": "-2/-3", "above_valence_band_eV": 4.7, "below_conduction_band_eV": 0.52}], "capture_of_a_carrier": {"charge_before": -1, "captures": "hole", "zero_phonon_line_eV": 3.29, "relaxation_energy_eV": 0.75, "mean_phonon_energy_meV": 65, "huang_rhys_factor": 11.4, "classical_barrier_to_nonradiative_capture_eV": 2.16, "emission_peak_if_radiative_eV": 2.54, "emission_width_at_300_K_eV": 0.56}}}}, "formation_energy_from_the_elements_in_mid_gap": {"about": "The guest comes from its element at 0 K, and any atom that it replaces returns to its own, so no compound limits their chemical potentials. The Fermi level is in the middle of HSE06's gap, and each method has its own lowest charge there. The elements have r²SCAN's structures and magnetic orders in each method, but for weak moments and moves worth under 0.05 eV, and any change that r²SCAN found in a larger supercell is added in each. Unless it's noted otherwise, the r²SCAN and rev-vdW-DF2 values are VASP's, shifted by our DFT code's difference from it on single points in r²SCAN. The HSE06 value comes from the same code and supercells as its levels, with no dispersion forces. The rev-vdW-DF2 value comes from single points in VASP on r²SCAN's structures and spins, at each charge within 0.5 eV of the lowest in r²SCAN. HSE06's and rev-vdW-DF2's formation energies haven't been checked against measurements. HSE06's value rests on elemental Pt, and a hybrid is poorly suited to a metal with partly filled d bands.", "r²SCAN": {"program": "VASP, shifted towards our DFT code", "charge": 0, "energy_eV": 4.05}, "HSE06": {"program": "our DFT code", "charge": 0, "energy_eV": 3.86, "by_charge_with_fermi_level_at_valence_band_top_eV": {"+2": 1.71, "+1": 2.37, "0": 3.86, "−1": 6.6, "−2": 10.14, "−3": 14.28}}, "rev-vdW-DF2": {"program": "VASP, shifted towards our DFT code", "charge": 0, "energy_eV": 3.87}, "agreement": {"on_the_sign": "they agree", "spread_eV": 0.19, "spread_as_percent_of_the_mean_size": 5}}, "explaining_quantities": {"about": "These are for the first supercell, and the charges that came out stable, except those whose energy is only an estimate. Each functional relaxes from the last one's structure, and stops once it's predicted to gain under 8 meV more (16 in r²SCAN, after its first step), so distances may be a few hundredths of an Å off its own minimum, or still the last one's. One k-point can split bonds that should be equal, by as much as 6% for a soft centre in a narrow gap, and so a splitting of that size doesn't show a real distortion. A guest's move off its site may be false too. Orbitals are Kohn–Sham ones at the supercell's one k-point, which misses the band edges, and count from that functional's own valence-band top with no correction for the cell's charge, so they aren't transition levels. The nearest atoms needn't all be bonded.", "host_band_edges_on_r²SCAN's_structure_with_the_mean_potentials_aligned": {"r²SCAN": {"valence_band_top_eV": 0.0, "conduction_band_bottom_eV": 3.81}, "HSE06": {"valence_band_top_eV": -0.63, "conduction_band_bottom_eV": 3.9}}, "host_static_permittivity_in_r²SCAN_principal_values": [8.3, 8.3, 9.5], "r²SCAN": {"moments_and_shares": "within VASP's atomic spheres", "nearest_atoms_of_the_replaced_atom_Å": {"N": [2.08, 2.08, 2.09, 2.11]}, "by_charge": {"+3": {"nearest_atoms_Å": {"N": [1.93, 1.94, 1.94, 2.0]}, "guest_off_its_site_Å": 0.09, "largest_move_of_a_host_atom_Å": 0.21, "the_cell's_moment_μB": 0, "highest_filled_orbital": {"eV": -0.29, "percent_on_the_guest": 1}, "lowest_empty_orbital": {"eV": 0.7, "percent_on_the_guest": 48}}, "+2": {"nearest_atoms_Å": {"N": [1.98, 1.99, 1.99, 2.04]}, "guest_off_its_site_Å": 0.14, "largest_move_of_a_host_atom_Å": 0.21, "the_cell's_moment_μB": 1, "moment_on_the_guest_μB": 0.42, "highest_filled_orbital": {"eV": 0.42, "percent_on_the_guest": 46}, "lowest_empty_orbital": {"eV": 1.05, "percent_on_the_guest": 48}}, "+1": {"is_settled": false, "nearest_atoms_Å": {"N": [2.02, 2.04, 2.06, 2.07]}, "guest_off_its_site_Å": 0.06, "largest_move_of_a_host_atom_Å": 0.15, "the_cell's_moment_μB": 2, "moment_on_the_guest_μB": 0.84, "highest_filled_orbital": {"eV": 0.86, "percent_on_the_guest": 46}, "lowest_empty_orbital": {"eV": 1.32, "percent_on_the_guest": 52}}, "0": {"nearest_atoms_Å": {"N": [2.09, 2.09, 2.11, 2.11]}, "guest_off_its_site_Å": 0.07, "largest_move_of_a_host_atom_Å": 0.04, "the_cell's_moment_μB": 3, "moment_on_the_guest_μB": 1.36, "highest_filled_orbital": {"eV": 1.05, "percent_on_the_guest": 50}, "lowest_empty_orbital": {"eV": 2.19, "percent_on_the_guest": 60}}, "-1": {"nearest_atoms_Å": {"N": [2.06, 2.19, 2.19, 2.2]}, "guest_off_its_site_Å": 0.34, "largest_move_of_a_host_atom_Å": 0.28, "the_cell's_moment_μB": 2, "moment_on_the_guest_μB": 0.93, "highest_filled_orbital": {"eV": 1.67, "percent_on_the_guest": 59}, "lowest_empty_orbital": {"eV": 2.54, "percent_on_the_guest": 63}}, "-2": {"nearest_atoms_Å": {"N": [2.06, 2.17, 2.17, 2.54]}, "guest_off_its_site_Å": 0.52, "largest_move_of_a_host_atom_Å": 0.36, "the_cell's_moment_μB": 1, "moment_on_the_guest_μB": 0.47, "highest_filled_orbital": {"eV": 2.03, "percent_on_the_guest": 59}, "lowest_empty_orbital": {"eV": 2.85, "percent_on_the_guest": 63}}, "-3": {"nearest_atoms_Å": {"N": [2.08, 2.13, 2.49, 2.49], "Al": [2.47, 2.58, 2.58]}, "guest_off_its_site_Å": 0.58, "largest_move_of_a_host_atom_Å": 0.31, "the_cell's_moment_μB": 0, "highest_filled_orbital": {"eV": 2.1, "percent_on_the_guest": 58}, "lowest_empty_orbital": {"eV": 5.0, "percent_on_the_guest": 2}}}}, "HSE06": {"moments_and_shares": "Hirshfeld's and Voronoi's, in our DFT code", "nearest_atoms_of_the_replaced_atom_Å": {"N": [2.08, 2.08, 2.08, 2.11]}, "by_charge": {"+2": {"nearest_atoms_Å": {"N": [1.96, 1.96, 1.96, 2.0]}, "guest_off_its_site_Å": 0.14, "largest_move_of_a_host_atom_Å": 0.23, "the_cell's_moment_μB": 1, "moment_on_the_guest_μB": 0.43, "highest_filled_orbital": {"eV": 0.39, "percent_on_the_guest": 31}, "lowest_empty_orbital": {"eV": 1.98, "percent_on_the_guest": 36}}, "+1": {"nearest_atoms_Å": {"N": [1.99, 2.02, 2.04, 2.04]}, "guest_off_its_site_Å": 0.06, "largest_move_of_a_host_atom_Å": 0.17, "the_cell's_moment_μB": 2, "moment_on_the_guest_μB": 0.9, "highest_filled_orbital": {"eV": 0.91, "percent_on_the_guest": 32}, "lowest_empty_orbital": {"eV": 2.38, "percent_on_the_guest": 40}}, "0": {"nearest_atoms_Å": {"N": [2.06, 2.08, 2.09, 2.09]}, "guest_off_its_site_Å": 0.06, "largest_move_of_a_host_atom_Å": 0.03, "the_cell's_moment_μB": 3, "moment_on_the_guest_μB": 1.48, "highest_filled_orbital": {"eV": 1.11, "percent_on_the_guest": 35}, "lowest_empty_orbital": {"eV": 3.2, "percent_on_the_guest": 45}}, "-1": {"nearest_atoms_Å": {"N": [2.06, 2.16, 2.16, 2.16]}, "guest_off_its_site_Å": 0.31, "largest_move_of_a_host_atom_Å": 0.27, "the_cell's_moment_μB": 2, "moment_on_the_guest_μB": 1.05, "highest_filled_orbital": {"eV": 1.82, "percent_on_the_guest": 43}, "lowest_empty_orbital": {"eV": 3.62, "percent_on_the_guest": 48}}, "-2": {"nearest_atoms_Å": {"N": [2.05, 2.14, 2.14, 2.52]}, "guest_off_its_site_Å": 0.49, "largest_move_of_a_host_atom_Å": 0.35, "the_cell's_moment_μB": 1, "moment_on_the_guest_μB": 0.54, "highest_filled_orbital": {"eV": 2.15, "percent_on_the_guest": 41}, "lowest_empty_orbital": {"eV": 4.02, "percent_on_the_guest": 47}}, "-3": {"nearest_atoms_Å": {"N": [2.07, 2.11, 2.47, 2.47], "Al": [2.48]}, "guest_off_its_site_Å": 0.57, "largest_move_of_a_host_atom_Å": 0.3, "the_cell's_moment_μB": 0, "highest_filled_orbital": {"eV": 2.34, "percent_on_the_guest": 35}, "lowest_empty_orbital": {"eV": 5.78, "percent_on_the_guest": 1}}}}, "DD-RSH-CAM": {"moments_and_shares": "Hirshfeld's and Voronoi's, in our DFT code", "nearest_atoms_of_the_replaced_atom_Å": {"N": [2.08, 2.08, 2.08, 2.11]}, "by_charge": {"+3": {"nearest_atoms_Å": {"N": [1.89, 1.9, 1.9, 1.96]}, "guest_off_its_site_Å": 0.09, "largest_move_of_a_host_atom_Å": 0.24, "the_cell's_moment_μB": 0, "highest_filled_orbital": {"eV": -0.3, "percent_on_the_guest": 0}, "lowest_empty_orbital": {"eV": 2.52, "percent_on_the_guest": 34}}, "+2": {"nearest_atoms_Å": {"N": [1.95, 1.95, 1.98, 1.99]}, "guest_off_its_site_Å": 0.12, "largest_move_of_a_host_atom_Å": 0.23, "the_cell's_moment_μB": 1, "moment_on_the_guest_μB": 0.43, "highest_filled_orbital": {"eV": 0.3, "percent_on_the_guest": 28}, "lowest_empty_orbital": {"eV": 2.88, "percent_on_the_guest": 36}}, "+1": {"nearest_atoms_Å": {"N": [1.98, 2.03, 2.04, 2.04]}, "guest_off_its_site_Å": 0.05, "largest_move_of_a_host_atom_Å": 0.18, "the_cell's_moment_μB": 2, "moment_on_the_guest_μB": 0.92, "highest_filled_orbital": {"eV": 0.75, "percent_on_the_guest": 29}, "lowest_empty_orbital": {"eV": 3.19, "percent_on_the_guest": 39}}, "0": {"nearest_atoms_Å": {"N": [2.07, 2.08, 2.08, 2.09]}, "guest_off_its_site_Å": 0.04, "largest_move_of_a_host_atom_Å": 0.03, "the_cell's_moment_μB": 3, "moment_on_the_guest_μB": 1.53, "highest_filled_orbital": {"eV": 0.93, "percent_on_the_guest": 31}, "lowest_empty_orbital": {"eV": 4.16, "percent_on_the_guest": 45}}, "-1": {"nearest_atoms_Å": {"N": [2.1, 2.16, 2.16, 2.16]}, "guest_off_its_site_Å": 0.26, "largest_move_of_a_host_atom_Å": 0.25, "the_cell's_moment_μB": 2, "moment_on_the_guest_μB": 1.12, "highest_filled_orbital": {"eV": 1.82, "percent_on_the_guest": 41}, "lowest_empty_orbital": {"eV": 4.62, "percent_on_the_guest": 48}}, "-2": {"nearest_atoms_Å": {"N": [2.06, 2.15, 2.15, 2.53]}, "guest_off_its_site_Å": 0.48, "largest_move_of_a_host_atom_Å": 0.34, "the_cell's_moment_μB": 1, "moment_on_the_guest_μB": 0.59, "highest_filled_orbital": {"eV": 2.13, "percent_on_the_guest": 39}, "lowest_empty_orbital": {"eV": 5.06, "percent_on_the_guest": 48}}, "-3": {"nearest_atoms_Å": {"N": [2.06, 2.1, 2.51, 2.51], "Al": [2.45]}, "guest_off_its_site_Å": 0.6, "largest_move_of_a_host_atom_Å": 0.3, "the_cell's_moment_μB": 0, "highest_filled_orbital": {"eV": 2.4, "percent_on_the_guest": 34}, "lowest_empty_orbital": {"eV": 6.56, "percent_on_the_guest": 1}}}}}, "structure": {"host": {"relaxed_in": "r²SCAN", "relaxed_by": "our DFT code", "cell": {"a": 10.17, "b": 6.315, "c": 7.464, "beta": 132.77}, "sites": [["In", "2a", 0, 0, 0], ["Al", "2a", 0.0872, 0, 0.6678], ["Al", "2a", 0.5008, 0, 0.0076], ["Al", "2a", 0.5767, 0, 0.6676], ["Al", "4b", 0.2497, 0.2528, 0.5039], ["Al", "4b", 0.3373, 0.2498, 0.1753], ["N", "2a", 0.2086, 0, 0.0022], ["N", "2a", 0.277, 0, 0.6695], ["N", "2a", 0.6919, 0, 0.0059], ["N", "2a", 0.7506, 0, 0.6437], ["N", "4b", 0.0273, 0.2674, 0.1858], ["N", "4b", 0.439, 0.2528, 0.5054]], "starting_structure": "an ordered model of a disordered alloy, made by putting other elements into a structure from the Materials Project or the Crystallography Open Database and relaxing it with the learned potential PET-OMat"}, "defect_in_r²SCAN": {"supercell_vectors_Å": [[-5.07, 6.315, 5.478], [5.07, 6.315, -5.478], [-5.1, 6.315, -5.481]], "the_16_nearest_atoms_from_the_guest_by_charge_Å": {"+3": [["N", -0.6, 0.0, -1.83], ["N", -0.54, 1.6, 0.95], ["N", -0.54, -1.6, 0.95], ["N", 2.0, 0.0, 0.03], ["N", -3.09, 0.0, 0.03], ["Al", -2.54, -1.57, 0.95], ["Al", -2.54, 1.57, 0.95], ["Al", 0.11, -1.63, -2.73], ["Al", 0.11, 1.63, -2.73], ["Al", -2.62, 0.0, -1.82], ["Al", 0.11, -3.21, -0.03], ["Al", 0.11, 3.21, -0.03], ["Al", 0.11, 1.56, 2.81], ["Al", 0.11, -1.56, 2.81], ["Al", 2.59, 1.64, 0.99], ["Al", 2.59, -1.64, 0.99]], "+2": [["N", -0.56, 0.0, -1.9], ["N", -0.5, 1.6, 1.08], ["N", -0.5, -1.6, 1.08], ["N", 2.04, 0.0, 0.07], ["N", -3.02, 0.0, 0.08], ["Al", -2.46, -1.57, 1.03], ["Al", -2.46, 1.57, 1.03], ["Al", -2.54, 0.0, -1.78], ["Al", 0.14, -1.62, -2.68], ["Al", 0.14, 1.62, -2.68], ["Al", 0.13, 3.17, 0.06], ["Al", 0.13, -3.17, 0.06], ["Al", 2.66, 0.0, -1.8], ["Al", 2.61, 1.61, 1.04], ["Al", 2.62, -1.61, 1.04], ["Al", 0.15, 1.56, 2.88]], "+1, not settled": [["N", 2.02, 0.0, 0.05], ["N", -0.65, 0.0, -1.93], ["N", -0.57, 1.68, 1.05], ["N", -0.58, -1.69, 1.05], ["N", -3.09, 0.0, 0.06], ["Al", -2.5, 1.58, 0.99], ["Al", -2.5, -1.58, 0.99], ["Al", 0.05, 1.59, -2.68], ["Al", 0.05, -1.59, -2.68], ["Al", -2.58, 0.0, -1.8], ["Al", 2.59, 0.0, -1.82], ["Al", 0.05, 3.16, 0.04], ["Al", 0.05, -3.17, 0.04], ["Al", 2.55, 1.61, 1.01], ["Al", 2.55, -1.61, 1.01], ["Al", 0.06, 1.57, 2.82]], "0": [["N", -0.82, 0.0, -1.92], ["N", 2.09, 0.0, 0.06], ["N", -0.74, 1.67, 1.06], ["N", -0.74, -1.67, 1.06], ["Al", 2.49, 0.0, -1.79], ["Al", -0.09, -1.57, -2.65], ["Al", -0.09, 1.57, -2.65], ["Al", 2.46, 1.59, 1.01], ["Al", 2.46, -1.59, 1.01], ["Al", -0.08, -3.13, 0.07], ["Al", -0.08, 3.13, 0.07], ["Al", -2.62, -1.56, 0.99], ["Al", -2.62, 1.56, 0.99], ["Al", -0.07, 1.57, 2.8], ["Al", -0.07, -1.57, 2.8], ["Al", -2.71, 0.0, -1.76]], "-1": [["N", 2.06, 0.0, 0.0], ["N", -1.06, 1.63, 1.0], ["N", -1.06, -1.63, 1.0], ["N", -1.13, 0.0, -1.88], ["Al", 2.2, -1.59, 0.97], ["Al", 2.2, 1.59, 0.97], ["Al", 2.23, 0.0, -1.85], ["Al", -0.38, -1.53, -2.65], ["Al", -0.38, 1.53, -2.65], ["Al", -0.37, -3.08, 0.04], ["Al", -0.37, 3.08, 0.04], ["Al", -0.37, 1.56, 2.72], ["Al", -0.37, -1.56, 2.72], ["Al", -2.91, -1.53, 0.94], ["Al", -2.91, 1.54, 0.94], ["Al", -2.99, 0.0, -1.77]], "-2": [["N", 2.02, 0.0, -0.37], ["N", -1.19, 1.65, 0.75], ["N", -1.19, -1.65, 0.75], ["N", -1.21, 0.0, -2.23], ["Al", 2.06, 1.56, 0.68], ["Al", 2.06, -1.56, 0.68], ["Al", -0.44, 1.53, 2.43], ["Al", -0.44, -1.53, 2.43], ["Al", 2.14, 0.0, -2.18], ["Al", -0.47, -3.06, -0.24], ["Al", -0.47, 3.06, -0.24], ["Al", -0.48, -1.51, -2.93], ["Al", -0.48, 1.51, -2.93], ["N", 1.48, 1.61, 2.53], ["N", 1.48, -1.61, 2.53], ["Al", -3.02, -1.52, 0.67]], "-3": [["N", -1.32, 0.0, -1.61], ["N", 2.04, 0.0, 0.6], ["Al", 2.1, 0.0, -1.3], ["N", -1.01, -1.67, 1.54], ["N", -1.01, 1.67, 1.54], ["Al", -0.32, -1.49, -2.09], ["Al", -0.32, 1.49, -2.09], ["Al", 2.2, -1.58, 1.47], ["Al", 2.21, 1.59, 1.47], ["Al", -0.34, -3.04, 0.53], ["Al", -0.34, 3.04, 0.53], ["N", 1.62, -1.62, -2.3], ["N", 1.62, 1.62, -2.3], ["Al", -3.08, 0.0, -1.31], ["Al", -2.83, -1.53, 1.43], ["Al", -2.83, 1.53, 1.43]]}}}, "notes": {"on all the methods": ["Charges from +3 to −3 were calculated, in a supercell of 64 atoms whose images lie 9.8 Å apart. There, at one mean-value k-point, away from Γ, VASP relaxed 101 defect structures with PBEsol, and then, with r²SCAN, the best at each charge that the defect held. A relaxation stops, often at its first step in the second functional, once it is predicted to gain under 4 meV more in the first or 8 meV in the second (16 after its first step), and that gain is counted. One that runs out of steps may have up to 50 meV left. The size correction (after Kumagai and Oba) uses a static permittivity of 8.3 to 9.5 by axis. Of the structures in PBEsol, 52 began from random distortions, at charges of +3, +2, +1, 0, −1, −2 and −3. Where PBEsol left other forms near the best there, the lowest few were relaxed in r²SCAN too. Last, seven in PBEsol began from the best structure of a nearby charge. That stage found no clearly lower state that is counted. Since the first supercell's size can decide between close structures, four more of them, at charges of −2 and −3, were relaxed in r²SCAN in a larger one too. No clearly lower state came of that.", "Only the nearest neighbours are listed, so longer bonds may be left out.", "Every value leaves out spin–orbit coupling, which in r²SCAN hardly changes the host's gap. It is strong in the 5d shell of Pt, so any level or spin that involves that shell is less sure.", "The host was relaxed with its symmetry kept. On a coarser k-mesh that both codes took, VASP's gap with the supercell's PAW files differs from our DFT code's in HSE06 by −0.011 eV (−0.2%), and in DD-RSH-CAM by −0.041 eV (−0.8%). The conduction-band bottom is set by our DFT code's gap, so depths below it from VASP's cells would change by as much against VASP's own.", "DD-RSH-CAM's share of exact exchange comes from the electronic permittivity in r²SCAN, and wasn't made self-consistent. Fitted to the screening in the random-phase approximation on r²SCAN's bands, its inverse range is 1.43 Å⁻¹.", "The search can still miss a lower structure. In 91 settled defects of a random sample, twelve further random starting structures at each charge that they held lowered the least energy at some Fermi level by over 0.1 eV in 11, in r²SCAN's first supercell. The median of those falls was 0.4 eV (17% of the gap), and the largest 1.9 eV. Counting unstable charges too, 27 of 424 states fell by over 0.1 eV. This record's values include no such further random structures.", "To scale any error here, 0.1 eV is 2.2% of this crystal's gap in HSE06. The tests and other runs of ours that the methods' notes cite mostly used earlier builds of the programs."], "on r²SCAN": ["Aligned by the mean electrostatic potential, HSE06's valence-band top lies 0.63 eV below r²SCAN's, and its conduction-band bottom 0.09 eV above r²SCAN's, whose gap is 3.81 eV with the supercell's settings. Unless it is said below, a deep level stays put while those edges move, so its depth changes by that edge's shift.", "With r²SCAN, VASP also relaxed the states that are stable or nearly so in a larger supercell, of 128 atoms whose images lie 12.0 Å apart, and corrected them likewise. That changed their energies by −0.03 eV at +3, +0.07 eV at +2, 0.00 eV at +1, +0.04 eV at 0, +0.04 eV at −1, +0.06 eV at −2 and +0.12 eV at −3. The results include those changes, while the structures and the relaxation that follows a capture are the first cell's. Any other charge takes the change of the nearest one that was repeated. Counting from the valence-band top, the first cell alone gave (+3/+2) at 0.14 eV; (+2/+1) at 0.96 eV; (+1/0) at 1.63 eV; (0/−1) at 2.87 eV; (−1/−2) at 3.63 eV; (−2/−3) at 4.15 eV.", "At a charge of +1, with two unpaired electrons and 53% of the atoms' spin on one Pt, it has 4 N at 2.02 to 2.07 Å, where In had 4 N at 2.08 to 2.11 Å. At a charge of 0, with three unpaired electrons and 57% of the atoms' spin on one Pt, it has 4 N at 2.09 to 2.11 Å, where In had 4 N at 2.08 to 2.11 Å. At a charge of +2, with one unpaired electron and 50% of the atoms' spin on one Pt, it has 4 N at 1.98 to 2.04 Å, where In had 4 N at 2.08 to 2.11 Å. At a charge of +3, it has 4 N at 1.93 to 2.00 Å, where In had 4 N at 2.08 to 2.11 Å. At a charge of −1, with two unpaired electrons and 59% of the atoms' spin on one Pt, it has 4 N at 2.06 to 2.20 Å, where In had 4 N at 2.08 to 2.11 Å, and lies 0.3 Å off the site.", "By these energies the crystal can't form from N₂ at 1000 K and 1 bar (−1.03 eV for N), so, of the growths that its competing phases allow, the one that needs the least of that gas is taken, whether or not it is the best. These energies put the crystal 45 meV per atom above its competing phases of other formulas, so it is taken as level with them, which narrows the chemical potentials' range or fixes them.", "At a charge of +1 the defect can capture an electron from the conduction-band bottom, which frees 2.87 eV. The atoms then move, by 1.9 amu^½ Å in mass-weighted distance, and give 0.58 eV to phonons, so the emission peaks at 2.29 eV. Of that relaxation, 0.22 eV is the correction for the cell's size, mostly for the ions' polarisation beyond it. The motion and its forces are only those within the cell. By the forces that set off that motion, the phonons' mean energy is 77 meV, and so the Huang–Rhys factor is 7.5. That makes the band 0.49 eV wide at half its height in the cold, and 0.52 eV at 300 K. The two states' parabolas cross 2.3 eV up, which is the classical barrier to capture without light. Any error in HSE06's gap passes into these energies. Stiff modes rule the phonons' mean energy, so the Huang–Rhys factor is a lower bound. This isn't the light of a transition within Pt's own d or f shells, which wasn't calculated. In our tests of an earlier version of this method in GaN, emission peaks were 0.15 to 0.9 eV too low, or 4 to 26% of its gap.", "Where Pt has a partly filled d or f shell, its levels are less sure, since r²SCAN misplaces such a shell. The spin isn't settled, since in the first supercell, with no unpaired electrons the charge of +1 lies only about 0.15 eV higher than with two. That near the valence-band top, and at so high a charge, (+3/+2) may not lie in the gap at all, given the error of the correction for the cell's size.", "The size correction reaches 2.4 eV in the first supercell, so the energy at a charge of +3 and −3 is less sure. The level (+3/+2) lies inside r²SCAN's own valence band, and would leave the gap if it moved with that edge to HSE06's. Its structure at a charge of −2 and −3 isn't described here, and may differ by bonds that are broken or made. HSE06 often makes so wide a gap too narrow, by a few tenths of an eV or, in the widest, by over 2 eV, so levels may lie further from one edge or both than is given, and one just inside the true gap may be missed. The edges' error also passes into the formation energies of charged states, and of those with a shallow or localised carrier.", "The chemical potentials rest on energies at 0 K in r²SCAN, by our DFT code, of the elements, the host and any competing phases, each relaxed within its symmetry and searched for lower magnetic states in small cells. Those phases were picked from lists of known and predicted crystals by earlier calculations and learned potentials' estimates, so one may have been missed. Unmeasured cells that seem to be only the host with a little of the guest weren't counted.", "The potentials depend on a compound of which our lists have no measured structure. If it isn't really so stable, the defect would usually cost less."], "on HSE06": ["Our DFT code then relaxed the perfect cell and eight of the defect's structures in HSE06, on the same lattice. The perfect cell's atoms moved by up to 0.01 Å, which gained 0.01 eV, and the defect's structures were given the same moves beforehand. The valence-band top and the gap of 4.54 eV are HSE06's by our DFT code for the crystal's own cell, whose atoms were relaxed likewise, but on a k-mesh and with its symmetry kept. That widened the gap by 0.01 eV.", "At each structure's end our DFT code searched for a lower electronic state, with the net spin free. The atoms were held in that search, so it can miss a state that is lower only once they have moved. For the states that count it found none more than 0.03 eV lower.", "With r²SCAN, VASP also relaxed the states that are stable or nearly so in a larger supercell, of 128 atoms whose images lie 12.0 Å apart, and corrected them likewise. That changed their energies by −0.03 eV at +3, +0.07 eV at +2, 0.00 eV at +1, +0.04 eV at 0, +0.04 eV at −1, +0.06 eV at −2 and +0.12 eV at −3. HSE06 wasn't run in that cell, and its energies at those charges are given the same changes. Any other charge takes the change of the nearest one that was repeated.", "Counting from the valence-band top, the study from r²SCAN's energies, in HSE06's gap of 4.53 eV on r²SCAN's structure, has (+3/+2) at 0.23 eV; (+2/+1) at 0.89 eV; (+1/0) at 1.66 eV; (0/−1) at 2.87 eV; (−1/−2) at 3.66 eV; (−2/−3) at 4.20 eV.", "At a charge of +1, with two unpaired electrons and 45% of the atoms' spin on one Pt, it has 4 N at 1.99 to 2.04 Å, where In had 4 N at 2.07 to 2.10 Å. At a charge of +2, with one unpaired electron and 61% of the atoms' spin on one Pt and one N, it has 4 N at 1.96 to 2.00 Å, where In had 4 N at 2.07 to 2.10 Å. At a charge of 0, with three unpaired electrons and 49% of the atoms' spin on one Pt, it has 4 N at 2.08 Å, where In had 4 N at 2.07 to 2.10 Å. At a charge of −1, with two unpaired electrons and 52% of the atoms' spin on one Pt, it has 4 N at 2.06 to 2.16 Å, where In had 4 N at 2.07 to 2.10 Å, and lies 0.3 Å off the site. At a charge of −2, with one unpaired electron and 54% of the atoms' spin on one Pt, it has 3 N at 2.05 to 2.14 Å, where In had 4 N at 2.07 to 2.10 Å (of which 1 N is now 2.52 Å away), and lies 0.5 Å off the site.", "The defect's own relaxation in HSE06 gained 0.04 eV at +3, 0.02 eV at +2, 0.01 eV at +1, 0.01 eV at 0, 0.01 eV at −1, 0.01 eV at −2 and 0.01 eV at −3.", "Of that relaxation, 0.23 eV is the correction for the cell's size, mostly for the ions' polarisation beyond it. The motion and its forces are only those within the cell. By the forces that set off that motion, the phonons' mean energy is 59 meV, and so the Huang–Rhys factor is 12. That makes the band 0.48 eV wide at half its height in the cold, and 0.53 eV at 300 K. The two states' parabolas cross 1.4 eV up, which is the classical barrier to capture without light. Any error in HSE06's gap passes into these energies. Stiff modes rule the phonons' mean energy, so the Huang–Rhys factor is a lower bound. This isn't the light of a transition within Pt's own d or f shells, which wasn't calculated. This hybrid's light, as it's calculated here, wasn't checked against measurement.", "Where Pt has a partly filled d or f shell, its levels are less sure, since its starting structures and spins come from semilocal functionals, and a hybrid too can misplace such a shell.", "HSE06 often makes so wide a gap too narrow, by a few tenths of an eV or, in the widest, by over 2 eV, so levels may lie further from one edge or both than is given, and one just inside the true gap may be missed."], "on DD-RSH-CAM": ["Our DFT code then relaxed the perfect cell and eight of the defect's structures in DD-RSH-CAM, on the same lattice. The perfect cell's atoms moved by up to 0.01 Å, which gained 0.01 eV, and the defect's structures were given the same moves beforehand. The valence-band top and the gap of 5.22 eV are DD-RSH-CAM's by our DFT code for the crystal's own cell, whose atoms were relaxed likewise, but on a k-mesh and with its symmetry kept. That widened the gap by 0.01 eV. DD-RSH-CAM's share of exact exchange falls from 100% at short range to 22% at long range, which is the inverse of the crystal's electronic permittivity, and is half way between at 0.3 Å.", "At each structure's end our DFT code searched for a lower electronic state, with the net spin free. The atoms were held in that search, so it can miss a state that is lower only once they have moved. For the states that count it found none more than 0.03 eV lower.", "With r²SCAN, VASP also relaxed the states that are stable or nearly so in a larger supercell, of 128 atoms whose images lie 12.0 Å apart, and corrected them likewise. That changed their energies by −0.03 eV at +3, +0.07 eV at +2, 0.00 eV at +1, +0.04 eV at 0, +0.04 eV at −1, +0.06 eV at −2 and +0.12 eV at −3. DD-RSH-CAM wasn't run in that cell, and its energies at those charges are given the same changes. Any other charge takes the change of the nearest one that was repeated.", "As the Fermi level rises through the gap, the defect's charge goes from +3 to +2, then +1, then 0, then −1, then −2, then −3. (+3/+2) lies 0.37 eV above the valence-band top and 4.84 eV below the conduction-band bottom. (+2/+1) lies 1.05 eV above the valence-band top and 4.17 eV below the conduction-band bottom. (+1/0) lies 1.83 eV above the valence-band top and 3.39 eV below the conduction-band bottom. (0/−1) lies 3.29 eV above the valence-band top and 1.93 eV below the conduction-band bottom. (−1/−2) lies 4.11 eV above the valence-band top and 1.11 eV below the conduction-band bottom. (−2/−3) lies 4.70 eV above the valence-band top and 0.52 eV below the conduction-band bottom.", "Counting from the valence-band top, the study from r²SCAN's energies, in HSE06's gap of 4.5 eV, has (+3/+2) at 0.23 eV; (+2/+1) at 0.89 eV; (+1/0) at 1.66 eV; (0/−1) at 2.87 eV; (−1/−2) at 3.66 eV; (−2/−3) at 4.20 eV. That puts (+3/+2) 4.30 eV, (+2/+1) 3.64 eV, (+1/0) 2.87 eV, (0/−1) 1.66 eV, (−1/−2) 0.87 eV and (−2/−3) 0.33 eV below HSE06's conduction-band bottom.", "At a charge of +1, with two unpaired electrons and 46% of the atoms' spin on one Pt, it has 4 N at 1.98 to 2.04 Å, where In had 4 N at 2.07 to 2.11 Å. At a charge of +2, with one unpaired electron and 65% of the atoms' spin on one Pt and one N, it has 4 N at 1.95 to 1.99 Å, where In had 4 N at 2.07 to 2.11 Å. At a charge of 0, with three unpaired electrons and 51% of the atoms' spin on one Pt, it has 4 N at 2.08 Å, where In had 4 N at 2.07 to 2.11 Å. At a charge of +3, it has 4 N at 1.89 to 1.96 Å, where In had 4 N at 2.07 to 2.11 Å. At a charge of −1, with two unpaired electrons and 56% of the atoms' spin on one Pt, it has 4 N at 2.10 to 2.16 Å, where In had 4 N at 2.07 to 2.11 Å, and lies 0.3 Å off the site.", "The defect's own relaxation in DD-RSH-CAM gained 0.05 eV at +3, 0.04 eV at +2, 0.02 eV at +1, 0.01 eV at 0, 0.04 eV at −1, 0.03 eV at −2 and 0.02 eV at −3.", "At a charge of −1 the defect can capture a hole from the valence-band top, which frees 3.29 eV. The atoms then move, by 3.3 amu^½ Å in mass-weighted distance, and give 0.75 eV to phonons, so the emission peaks at 2.54 eV. Of that relaxation, 0.23 eV is the correction for the cell's size, mostly for the ions' polarisation beyond it. The motion and its forces are only those within the cell. By the forces that set off that motion, the phonons' mean energy is 65 meV, and so the Huang–Rhys factor is 11. That makes the band 0.52 eV wide at half its height in the cold, and 0.56 eV at 300 K. The two states' parabolas cross 2.2 eV up, which is the classical barrier to capture without light. Any error in DD-RSH-CAM's gap passes into these energies. Stiff modes rule the phonons' mean energy, so the Huang–Rhys factor is a lower bound. This isn't the light of a transition within Pt's own d or f shells, which wasn't calculated. This hybrid's light, as it's calculated here, wasn't checked against measurement.", "Where Pt has a partly filled d or f shell, its levels are less sure, since its starting structures and spins come from semilocal functionals, and a hybrid too can misplace such a shell."]}, "run_times": ["HSE06 single point, with a search for lower states, in our DFT code, 2 runs (64 atoms): 89 to 201 s each on 8 vCPUs (AMD EPYC).", "HSE06 relaxation, with a search for lower states, in our DFT code, 9 runs (64 atoms): 68 to 953 s each on 8 vCPUs (AMD EPYC, Intel Xeon).", "HSE06 band edges of the host in our DFT code (16 atoms): 20 s on 16 vCPUs (AMD EPYC).", "HSE06 relaxation of the host's own cell in our DFT code (16 atoms): 82 s on 8 vCPUs (Intel Xeon).", "HSE06 band edges of the host in our DFT code (16 atoms): 69 s on 8 vCPUs (Intel Xeon).", "DD-RSH-CAM single point, with a search for lower states, in our DFT code, 2 runs (64 atoms): 201 to 300 s each on 8 vCPUs (AMD EPYC, Intel Xeon).", "DD-RSH-CAM relaxation, with a search for lower states, in our DFT code, 9 runs (64 atoms): 85 to 1,934 s each on 8 vCPUs (AMD EPYC, Intel Xeon).", "DD-RSH-CAM band edges of the host in our DFT code (16 atoms): 29 s on 16 vCPUs (AMD EPYC).", "DD-RSH-CAM relaxation of the host's own cell in our DFT code (16 atoms): 123 s on 8 vCPUs (Intel Xeon).", "DD-RSH-CAM band edges of the host in our DFT code (16 atoms): 55 s on 8 vCPUs (Intel Xeon).", "HSE06 single point of a reference in our DFT code, 2 runs (1 atoms): 16 to 24 s each on 8 vCPUs (AMD EPYC).", "r²SCAN single point, with a search for lower states, in our DFT code, 8 runs (64 atoms): 39 to 165 s each on 8 vCPUs (AMD EPYC, Intel Xeon).", "r²SCAN single point of a reference in our DFT code, 2 runs (1 atoms): 3 to 4 s each on 8 vCPUs (AMD EPYC).", "G₀W₀ of the host in our DFT code (16 atoms): 15 s on 16 vCPUs (AMD EPYC).", "G₀W₀ of a doped supercell in our DFT code, 2 runs (64 atoms): 28 to 64 s each on 16 vCPUs (AMD EPYC)."]}